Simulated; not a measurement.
{"series": "The residual resistivity of Cu (fcc) with defects, about 6 for each 100 of all the crystal's sites", "what_changes": "the defect", "about": "These values are gathered from the members' own records, and the series may have further members that aren't given here. A pair of members is compared in the methods that have both. The methods disagree on it if two put it in opposite orders, each by more than any stated margin, and it's otherwise too close to tell if one is within that margin. Signs are counted likewise. A percentage is null where the mean size is within the margin. Agreement between methods doesn't show that they're right.", "quantities": [{"quantity": "the residual resistivity, in µΩ·cm", "methods_and_checks": [{"for": ["Ag on sites of Cu", "Al on sites of Cu", "Ar on sites of Cu", "Br on sites of Cu", "Cl on sites of Cu", "F on sites of Cu", "Ge on sites of Cu", "I on sites of Cu", "In on sites of Cu", "Mg on sites of Cu", "Mo on sites of Cu", "Nb on sites of Cu", "Ni on sites of Cu", "P on sites of Cu", "Pd on sites of Cu", "Ru on sites of Cu", "S on sites of Cu", "Si on sites of Cu", "Ta on sites of Cu", "Ti on sites of Cu", "W on sites of Cu", "Zn on sites of Cu", "Zr on sites of Cu"], "about": "The Kubo–Greenwood formula on plane-wave DFT in VASP, with our own extrapolation from an added scattering rate η to none, in three random supercells of about 200 sites, with their atoms at rest after relaxations by a learned potential and then PBEsol. The cells' scatter leaves a value unsure by several per cent or more, in all the methods alike, so close members' order is unsure. We didn't calculate whether a crystal would hold so much disorder. We compared about 680 of our results with about 3 defects for each 100 sites, in PBEsol, with the dilute limit by another method and program, which they needn't match exactly. In hosts with ample carriers, about 530 defects with no spin gave a median of 0.99 times that limit, with four fifths between 0.78 and 1.22 times, and all between 0.3 and 2.5. Another 70 weak scatterers, whose limit is under 5 µΩ·cm, gave 0.8 to 2.3 times, and 34 that were run with spin 0.2 to 1.9. In semimetals and other hosts with few carriers, 46 gave 0.1 to 3.3 times. That leaves out the cases that we call unresolved and ten whose guests lay in another place, and no larger amount was compared. The functionals share these errors, so their spread is no bound on them. This method narrowly passed its lab check on crystals. r²SCAN (or PBEsol, for three with moments) was off by a factor of 1.32 on average, where our limit for passing is 1.35, against the measured residual resistivities of 21 crystals with 2 to 26% of vacancies or solutes. It gave 0.6 to 1.3 times the measured value, but 3.5 times for one nitride whose perfect crystal is unstable. It put in the right order all ten pairs that differ only in amount, and whose measured values differ by over 20%. None had interstitials or exchanged atoms, and none was of NiAl, TiN, Ru, Mo, Rh or Ir."}, {"for": ["C between the sites", "H between the sites", "N between the sites", "O between the sites"], "about": "The Kubo–Greenwood formula on plane-wave DFT in VASP, with our own extrapolation from an added scattering rate η to none, in three random supercells of about 200 sites, with their atoms at rest after relaxations by a learned potential and then PBEsol. That potential alone chose the place between the sites. The cells' scatter leaves a value unsure by several per cent or more, in all the methods alike, so close members' order is unsure. We didn't calculate whether a crystal would hold so much disorder. We compared about 680 of our results with about 3 defects for each 100 sites, in PBEsol, with the dilute limit by another method and program, which they needn't match exactly. In hosts with ample carriers, about 530 defects with no spin gave a median of 0.99 times that limit, with four fifths between 0.78 and 1.22 times, and all between 0.3 and 2.5. Another 70 weak scatterers, whose limit is under 5 µΩ·cm, gave 0.8 to 2.3 times, and 34 that were run with spin 0.2 to 1.9. In semimetals and other hosts with few carriers, 46 gave 0.1 to 3.3 times. That leaves out the cases that we call unresolved and ten whose guests lay in another place, and no larger amount was compared. The functionals share these errors, so their spread is no bound on them. This method narrowly passed its lab check on crystals. r²SCAN (or PBEsol, for three with moments) was off by a factor of 1.32 on average, where our limit for passing is 1.35, against the measured residual resistivities of 21 crystals with 2 to 26% of vacancies or solutes. It gave 0.6 to 1.3 times the measured value, but 3.5 times for one nitride whose perfect crystal is unstable. It put in the right order all ten pairs that differ only in amount, and whose measured values differ by over 20%. None had interstitials or exchanged atoms, and none was of NiAl, TiN, Ru, Mo, Rh or Ir."}], "members": [{"member": "Ag on sites of Cu", "r²SCAN": 0.48, "PBEsol": 0.5, "LDA": 0.5}, {"member": "Al on sites of Cu", "r²SCAN": 5.2, "PBEsol": 4.8, "LDA": 4.8}, {"member": "Ar on sites of Cu", "note": "In the relaxation up to 67% of a cell's atoms on sites moved by over 0.6 Å, so the lattice has partly rebuilt itself, and the name says only how it began. A cell changed its shape by 12%, which a film's surroundings might not allow.", "r²SCAN": 31.8, "PBEsol": 31.1, "LDA": 30.9}, {"member": "Br on sites of Cu", "r²SCAN": 51.6, "PBEsol": 50.8, "LDA": 50.3}, {"member": "C between the sites", "r²SCAN": 45.5, "PBEsol": 44.3, "LDA": 44.4}, {"member": "Cl on sites of Cu", "r²SCAN": 51.9, "PBEsol": 51.2, "LDA": 50.7}, {"member": "F on sites of Cu", "note": "In the relaxation up to 8 of a cell's atoms on sites moved by over 0.6 Å, so many of its defects may have changed their form, and the name says only how they began.", "r²SCAN": 28.9, "PBEsol": 27.9, "LDA": 27.7}, {"member": "Ge on sites of Cu", "r²SCAN": 14.9, "PBEsol": 14.3, "LDA": 14.3}, {"member": "H between the sites", "r²SCAN": 7.1, "PBEsol": 6.6, "LDA": 6.6}, {"member": "I on sites of Cu", "note": "In the relaxation up to 38% of a cell's atoms on sites moved by over 0.6 Å, so the lattice has partly rebuilt itself, and the name says only how it began. A cell changed its shape by 7%, which a film's surroundings might not allow. A relaxation stopped early, with forces of up to 0.28 eV/Å and pressures of up to 1.2 GPa.", "r²SCAN": 50.7, "PBEsol": 48.4, "LDA": 48.0}, {"member": "In on sites of Cu", "r²SCAN": 3.9, "PBEsol": 3.7, "LDA": 3.7}, {"member": "Mg on sites of Cu", "r²SCAN": 3.4, "PBEsol": 3.4, "LDA": 3.3}, {"member": "Mo on sites of Cu", "note": "Its moments began parallel, and its electrons' spins never flip. Unaligned moments or spin–orbit coupling could raise the value. r²SCAN tends to overestimate metals' moments.", "PBEsol": 89.6, "r²SCAN": 88.8, "LDA": 89.5}, {"member": "N between the sites", "r²SCAN": 60.9, "PBEsol": 60.1, "LDA": 60.2}, {"member": "Nb on sites of Cu", "r²SCAN": 89.1, "PBEsol": 88.7, "LDA": 88.4}, {"member": "Ni on sites of Cu", "r²SCAN": 4.2, "PBEsol": 4.2, "LDA": 4.1}, {"member": "O between the sites", "r²SCAN": 39.1, "PBEsol": 38.7, "LDA": 38.7}, {"member": "P on sites of Cu", "r²SCAN": 33.7, "PBEsol": 32.1, "LDA": 32.0}, {"member": "Pd on sites of Cu", "r²SCAN": 4.1, "PBEsol": 4.3, "LDA": 4.4}, {"member": "Ru on sites of Cu", "r²SCAN": 57.0, "PBEsol": 57.2, "LDA": 57.2}, {"member": "S on sites of Cu", "r²SCAN": 52.5, "PBEsol": 50.7, "LDA": 50.6}, {"member": "Si on sites of Cu", "r²SCAN": 15.5, "PBEsol": 14.6, "LDA": 14.5}, {"member": "Ta on sites of Cu", "r²SCAN": 85.2, "PBEsol": 85.0, "LDA": 85.0}, {"member": "Ti on sites of Cu", "r²SCAN": 64.6, "PBEsol": 65.8, "LDA": 66.5}, {"member": "W on sites of Cu", "r²SCAN": 91.9, "PBEsol": 92.0, "LDA": 91.9}, {"member": "Zn on sites of Cu", "r²SCAN": 1.2, "PBEsol": 1.2, "LDA": 1.2}, {"member": "Zr on sites of Cu", "r²SCAN": 66.7, "PBEsol": 67.1, "LDA": 67.2}], "agreement": {"margin": 2.0, "all methods": {"on_each_member's_sign": {"agree": 25, "disagree": 0, "too_close_to_tell": 2}, "on_each_pair's_order": {"agree": 329, "disagree": 0, "too_close_to_tell": 22}}, "PBEsol against r²SCAN": {"on_each_member's_sign": {"agree": 25, "disagree": 0, "too_close_to_tell": 2}, "on_each_pair's_order": {"agree": 329, "disagree": 0, "too_close_to_tell": 22}, "mean_difference": -0.429, "mean_absolute_difference_as_percent_of_the_mean_size": 1.7, "mean_absolute_difference_in_changes_between_members_as_percent_of_their_mean_size": 2.4}, "LDA against r²SCAN": {"on_each_member's_sign": {"agree": 25, "disagree": 0, "too_close_to_tell": 2}, "on_each_pair's_order": {"agree": 329, "disagree": 0, "too_close_to_tell": 22}, "mean_difference": -0.492, "mean_absolute_difference_as_percent_of_the_mean_size": 2.0, "mean_absolute_difference_in_changes_between_members_as_percent_of_their_mean_size": 2.8}}}]}